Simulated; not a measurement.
{"material": "Al0.67Sc0.33N with Be on 2.08% of the cation sites and O on 2.08% of the anion sites, stress-free", "series": ["Wurtzites with 1 Be on cation sites and 1 O on anion sites, in a cell of 48 formula units, stress-free: the host changes", "Al0.67Sc0.33N with 1 X on cation sites and 1 O on anion sites, in a cell of 48 formula units, stress-free: the element X changes", "Al0.67Sc0.33N with n Be on cation sites and n O on anion sites, in a cell of 48 formula units, stress-free: the number n changes"], "method": "Plane-wave PAW DFT in our DFT code, with static nuclei, in a neutral periodic cell of 48 formula units, Al31Sc16BeN47O. Structures were searched with the learned potential PET-MAD, which also proposed the steps, and relaxed on r²SCAN+rVV10's forces at the k-point (¼, ¼, ¼). Values in r²SCAN, PBEsol and LDA are each relaxed again in that functional, on its own lattice, and HSE06's are single points on the r²SCAN+rVV10 structures. Energies, gaps and charges are taken on four k-points that include Γ, after a search for lower electronic states, which also tries spin in the main method, and in the others if the gap is narrow. A gap is between the last filled and the first empty level there, a defect's included. The smooth cutoff is centred at 570 eV, or 510 eV in HSE06. The cell's size and c/a are free, and it keeps its hexagonal or cubic shape. The cations are in one fixed quasi-random arrangement. Coordinations are Hoppe's effective ones, with their weighted bond lengths. PET-MAD tried each compensating vacancy or guest anion on each site in turn, separately in each stress-free phase. The layered structure is the wurtzite's own cell, relaxed with each column's mean buckling held at zero, so it needn't be a minimum. Rock salt and zinc blende have a quasi-random arrangement of their own. Two cells' levels are lined up by the mean electrostatic potential at their N atoms. There is no vibrational, surface or interface energy.", "known_errors": ["The checks against measurements give mean differences, for r²SCAN+rVV10 unless another method is named. Our marks were set beforehand. A value's is in brackets, and changes between compositions or stresses have to be within 50% of their size, with 80% going the right way.", "The lattice constant a, against AlScN and GaScN films: 0.8% off on 13 values (mark 1%); the changes are 31% off; 9 of 9 go the right way. This met our marks.", "The ratio c/a, against AlScN, AlBN, GaScN and ZnMgO films: 0.9% off on 20 values (mark 1.5%); the changes are 33% off; 12 of 12 go the right way. This met our marks.", "The HSE06 gap, against AlScN, AlBN, AlYN and ZnMgO films: 12% off on 13 values (mark 10%); the changes are 39% off; 7 of 8 go the right way. This missed our marks.", "The dopant's share past which rock salt is lower than wurtzite, against where it first appears in films: 33% off on 4 values (mark 25%). This missed our marks. It's 49% against 35 to 40% in AlScN, 37% against 58% in ZnMgO, and 19% against 30% in AlCrN.", "Other dopants weren't checked, nor the effects of vacancies or strain.", "VASP's r²SCAN+rVV10 differs by 1% on 7 energies (of 339 meV per formula unit on average).", "In undoped crystals, on 33 energies (of 350 meV per formula unit on average), the differences from the RPA are 3% for r²SCAN+rVV10, 5% for r²SCAN, 9% for PBEsol, 6% for LDA and 4% for HSE06.", "A doped cell's stress-free phases are searched twice, the second time harder. So a lower form may remain.", "Another quasi-random arrangement of the dopants changed 36 energies between phases by 5% on average, and 27 meV per formula unit at most."], "energy_over_the_wurtzite_phase_meV_per_formula_unit": {"layered hexagonal (held flat)": {"r²SCAN+rVV10": 82.1, "r²SCAN": 92.6, "PBEsol": 48.0, "LDA": 38.5, "HSE06": 81.4, "methods_agree_on_the_sign": "yes"}, "rock salt": {"r²SCAN+rVV10": 107.9, "r²SCAN": 152.8, "PBEsol": 34.2, "LDA": 10.5, "HSE06": 116.8, "methods_agree_on_the_sign": "yes"}, "zinc blende": {"r²SCAN+rVV10": 104.9, "r²SCAN": 103.6, "PBEsol": 101.1, "LDA": 104.9, "HSE06": 109.0, "methods_agree_on_the_sign": "yes"}}, "lowest_of_these": {"r²SCAN+rVV10": "wurtzite", "r²SCAN": "wurtzite", "PBEsol": "wurtzite", "LDA": "wurtzite", "HSE06": "wurtzite"}, "changes": {"from": "AlN with Sc on 33.3% of the cation sites, stress-free", "the layered hexagonal (held flat) phase's energy over the wurtzite phase's, in meV per formula unit": {"r²SCAN+rVV10": 6.5, "r²SCAN": 6.3, "PBEsol": 7.3, "LDA": 7.5, "HSE06": 7.3, "methods_agree_on_the_sign": "yes"}, "the rock salt phase's energy over the wurtzite phase's, in meV per formula unit": {"r²SCAN+rVV10": 6.0, "r²SCAN": 5.4, "PBEsol": 7.8, "LDA": 7.2, "HSE06": 7.8, "methods_agree_on_the_sign": "yes"}, "the zinc blende phase's energy over the wurtzite phase's, in meV per formula unit": {"r²SCAN+rVV10": 1.3, "r²SCAN": 1.5, "PBEsol": 2.2, "LDA": 1.7, "HSE06": 2.1, "methods_agree_on_the_sign": "too close to tell"}, "the wurtzite phase's gap, in eV": {"r²SCAN+rVV10": 0.0, "r²SCAN": -0.01, "PBEsol": -0.01, "LDA": -0.02, "HSE06": -0.01, "methods_agree_on_the_sign": "too close to tell"}, "the wurtzite phase's last filled and first empty levels, in eV": {"HSE06": [0.01, 0.01]}}, "phases": {"wurtzite": {"search": "PET-MAD relaxed 91 starts, of which 91 kept this phase, and r²SCAN+rVV10 refined 14.", "r²SCAN+rVV10": {"a_A": 3.26, "c_A": 4.984, "c_over_a": 1.529, "mean_u": 0.3946, "least_and_most_buckling_of_a_column_A": [0.33, 0.73], "volume_per_cation_site_A3": 22.94, "by_element": {"Al": {"coordination": 4.0, "bond_A": 1.906, "bader_charge_e": 2.49}, "Sc": {"coordination": 4.0, "bond_A": 2.07, "bader_charge_e": 1.89}, "Be": {"coordination": 3.0, "bond_A": 1.719, "bader_charge_e": 1.73}, "N": {"coordination": 3.8, "bond_A": 1.937, "bader_charge_e": -2.29}, "O": {"coordination": 3.2, "bond_A": 2.013, "bader_charge_e": -1.4}}}, "r²SCAN": {"a_A": 3.263, "c_A": 5.002}, "PBEsol": {"a_A": 3.267, "c_A": 4.963}, "LDA": {"a_A": 3.244, "c_A": 4.906}, "gap_eV": {"r²SCAN+rVV10": 3.7, "r²SCAN": 3.74, "PBEsol": 3.18, "LDA": 3.12, "HSE06": 4.57}, "lowest_sites_found": [{"what": "O", "bonded_sites": ["Be", "Sc", "Sc", "Sc"], "nearest_dopant_A": 2.0}]}, "layered hexagonal (held flat)": {"r²SCAN+rVV10": {"a_A": 3.423, "c_A": 4.286, "c_over_a": 1.252, "mean_u": 0.5, "least_and_most_buckling_of_a_column_A": [0.0, 0.0], "volume_per_cation_site_A3": 21.75, "by_element": {"Al": {"coordination": 4.6, "bond_A": 1.974, "bader_charge_e": 2.51}, "Sc": {"coordination": 4.8, "bond_A": 2.105, "bader_charge_e": 1.88}, "Be": {"coordination": 2.0, "bond_A": 1.693, "bader_charge_e": 1.74}, "N": {"coordination": 4.5, "bond_A": 2.003, "bader_charge_e": -2.3}, "O": {"coordination": 4.5, "bond_A": 2.133, "bader_charge_e": -1.51}}}, "r²SCAN": {"a_A": 3.429, "c_A": 4.293}, "PBEsol": {"a_A": 3.429, "c_A": 4.273}, "LDA": {"a_A": 3.4, "c_A": 4.235}, "gap_eV": {"r²SCAN+rVV10": 1.91, "r²SCAN": 1.93, "PBEsol": 1.51, "LDA": 1.45, "HSE06": 2.75}, "last_filled_and_first_empty_levels'_shifts_from_the_wurtzite_phase_eV": {"HSE06": [1.29, -0.54]}}, "rock salt": {"search": "PET-MAD relaxed 99 starts, of which 99 kept this phase, and r²SCAN+rVV10 refined 18.", "r²SCAN+rVV10": {"a_A": 4.211, "volume_per_cation_site_A3": 18.67, "by_element": {"Al": {"coordination": 5.8, "bond_A": 2.064, "bader_charge_e": 2.52}, "Sc": {"coordination": 5.9, "bond_A": 2.16, "bader_charge_e": 1.9}, "Be": {"coordination": 3.0, "bond_A": 1.773, "bader_charge_e": 1.73}, "N": {"coordination": 5.7, "bond_A": 2.086, "bader_charge_e": -2.31}, "O": {"coordination": 4.2, "bond_A": 2.034, "bader_charge_e": -1.62}}}, "r²SCAN": {"a_A": 4.217}, "PBEsol": {"a_A": 4.209}, "LDA": {"a_A": 4.174}, "gap_eV": {"r²SCAN+rVV10": 1.8, "r²SCAN": 1.82, "PBEsol": 1.31, "LDA": 1.25, "HSE06": 2.6}, "last_filled_and_first_empty_levels'_shifts_from_the_wurtzite_phase_eV": {"HSE06": [1.11, -0.87]}, "lowest_sites_found": [{"what": "O", "bonded_sites": ["Al", "Al", "Al", "Be", "Sc", "Sc"], "nearest_dopant_A": 2.1}]}, "zinc blende": {"search": "PET-MAD relaxed 91 starts, of which 91 kept this phase, and r²SCAN+rVV10 refined 8.", "r²SCAN+rVV10": {"a_A": 4.525, "volume_per_cation_site_A3": 23.17, "by_element": {"Al": {"coordination": 4.0, "bond_A": 1.907, "bader_charge_e": 2.48}, "Sc": {"coordination": 4.0, "bond_A": 2.072, "bader_charge_e": 1.87}, "Be": {"coordination": 3.0, "bond_A": 1.716, "bader_charge_e": 1.73}, "N": {"coordination": 3.8, "bond_A": 1.942, "bader_charge_e": -2.28}, "O": {"coordination": 2.7, "bond_A": 1.87, "bader_charge_e": -1.66}}}, "r²SCAN": {"a_A": 4.532}, "PBEsol": {"a_A": 4.527}, "LDA": {"a_A": 4.489}, "gap_eV": {"r²SCAN+rVV10": 3.23, "r²SCAN": 3.26, "PBEsol": 2.76, "LDA": 2.75, "HSE06": 4.01}, "last_filled_and_first_empty_levels'_shifts_from_the_wurtzite_phase_eV": {"HSE06": [-0.17, -0.73]}, "lowest_sites_found": [{"what": "O", "bonded_sites": ["Al", "Al", "Be", "Sc"], "nearest_dopant_A": 2.0}]}}, "r²SCAN+rVV10_structure_of_the_wurtzite_phase": {"cell_A": [[9.781, 0.0, 0.0], [0.0, 11.294, 0.0], [0.0, 0.0, 9.968]], "fractional_positions": {"Al": "0.9990 0.0089 0.0012; 0.1659 0.2430 0.0005; 0.9977 0.1600 0.2520; 0.9934 0.0067 0.5049; 0.1527 0.2533 0.5014; 0.9945 0.1691 0.7523; 0.1628 0.4127 0.7522; 0.1573 0.9243 0.2575; 0.9905 0.4986 0.5073; 0.9950 0.6691 0.7449; 0.1588 0.9187 0.7503; 0.3331 0.1673 0.2615; 0.5076 0.4076 0.2590; 0.5103 0.2475 0.4997; 0.3394 0.4955 0.0071; 0.5030 0.7460 0.9996; 0.5106 0.9185 0.2589; 0.5133 0.7496 0.5062; 0.5055 0.9112 0.7467; 0.8327 0.2455 0.9993; 0.6701 0.1600 0.2581; 0.6742 0.9976 0.5051; 0.8326 0.2482 0.5043; 0.6742 0.1633 0.7474; 0.8303 0.4123 0.7493; 0.6604 0.4972 0.9980; 0.8380 0.9202 0.2583; 0.6761 0.5015 0.5054; 0.8305 0.7503 0.5045; 0.6734 0.6678 0.7523; 0.8391 0.9201 0.7472", "Sc": "0.1610 0.4098 0.2372; 0.9961 0.4948 0.9777; 0.1563 0.7536 0.0093; 0.1571 0.7523 0.4854; 0.3335 0.9965 0.0026; 0.5015 0.2520 0.0000; 0.3366 0.9976 0.4862; 0.3288 0.1639 0.7342; 0.5046 0.4174 0.7384; 0.3382 0.6718 0.2418; 0.3310 0.4944 0.4862; 0.3310 0.6694 0.7479; 0.6702 0.9984 0.9946; 0.8315 0.4107 0.2469; 0.8348 0.7547 0.9968; 0.6743 0.6678 0.2476", "Be": "0.9914 0.7032 0.2752", "N": "0.9976 0.0021 0.1934; 0.1656 0.2305 0.1925; 0.9936 0.1674 0.4432; 0.1428 0.4127 0.4431; 0.9992 0.0069 0.6942; 0.1467 0.2558 0.6909; 0.9991 0.1717 0.9437; 0.1812 0.4068 0.9510; 0.1493 0.7581 0.2245; 0.9799 0.6573 0.4425; 0.1483 0.9305 0.4438; 0.9972 0.4988 0.7067; 0.1513 0.7572 0.6993; 0.9982 0.6657 0.9310; 0.1533 0.9260 0.9418; 0.3369 0.9995 0.2239; 0.5027 0.2428 0.2127; 0.3302 0.1847 0.4560; 0.5204 0.4105 0.4524; 0.3335 0.9820 0.6984; 0.5154 0.2403 0.6900; 0.3253 0.1683 0.9423; 0.4981 0.4259 0.9448; 0.3468 0.4875 0.2051; 0.5081 0.7663 0.1874; 0.3490 0.6748 0.4532; 0.5217 0.9091 0.4477; 0.3176 0.4934 0.6927; 0.5165 0.7505 0.6950; 0.3374 0.6603 0.9685; 0.5012 0.9015 0.9351; 0.6713 0.9996 0.2058; 0.8331 0.2340 0.1909; 0.6718 0.1617 0.4489; 0.8325 0.4124 0.4560; 0.6709 0.9985 0.6981; 0.8332 0.2488 0.6942; 0.6764 0.1703 0.9357; 0.8153 0.4061 0.9426; 0.6563 0.4908 0.1882; 0.8505 0.7610 0.2045; 0.6708 0.6643 0.4547; 0.8366 0.9171 0.4514; 0.6836 0.5084 0.6939; 0.8335 0.7543 0.6986; 0.6592 0.6586 0.9459; 0.8488 0.9267 0.9349", "O": "0.9945 0.4989 0.1791"}}, "run_times": ["one phase's search with PET-MAD, and its r²SCAN+rVV10 relaxations in our DFT code, 6 runs (96 atoms): 239 to 1,812 s each on 8 vCPUs (AMD EPYC, Intel Xeon).", "one route's r²SCAN+rVV10 relaxations and elastic bands in our DFT code, with starts and steps from PET-MAD (96 atoms): 1,116 s on 8 vCPUs (Intel Xeon).", "r²SCAN+rVV10 single points in our DFT code, with a search for lower electronic states and Bader charges (96 atoms): 944 s on 8 vCPUs (AMD EPYC).", "the phases, bands and saddle relaxed again in r²SCAN, in our DFT code, with steps from PET-MAD (96 atoms): 548 s on 8 vCPUs (Intel Xeon).", "r²SCAN single points in our DFT code, with a search for lower electronic states (96 atoms): 299 s on 8 vCPUs (Intel Xeon).", "the phases, bands and saddle relaxed again in PBEsol, in our DFT code, with steps from PET-MAD (96 atoms): 378 s on 8 vCPUs (Intel Xeon).", "PBEsol single points in our DFT code, with a search for lower electronic states (96 atoms): 91 s on 8 vCPUs (Intel Xeon).", "the phases, bands and saddle relaxed again in LDA, in our DFT code, with steps from PET-MAD (96 atoms): 268 s on 8 vCPUs (AMD EPYC).", "LDA single points in our DFT code, with a search for lower electronic states (96 atoms): 150 s on 8 vCPUs (Intel Xeon).", "HSE06 single points in our DFT code, with a search for lower electronic states (96 atoms): 803 s on 16 vCPUs (AMD EPYC)."]}